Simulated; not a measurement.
{"material": "amorphous Ge₂₂Sb₁₈Se₆₀", "nominal_atomic_percent": {"Ge": 22.0, "Sb": 18.0, "Se": 60.0}, "how_its_cells_were_made": "A learned potential (a NEP) cooled 6 melts of about 100 atoms (starting temperature 1200 K) at 0.7 K/ps, under 0.3 GPa, and another, PET-MAD, annealed them. VASP, in r²SCAN+rVV10 without spin, then relaxed each glass's atoms and volume at 0 K. The melts were cooled under a load, which was chosen to bring six trial glasses near their measured densities. So fast a quench leaves more disorder than a real glass has, and the composition may really crystallise or unmix.", "cells": 6, "density": {"method": "The volume that VASP's r²SCAN+rVV10 gave after the learned potential's quench.", "known_error": "It was about 4% under the measured density in 32 chalcogenide glasses and films.", "g_per_cm3": 4.72}, "thermal_conductivity": {"method": "Calculated by the harmonic theory of Allen and Feldman, in r²SCAN+rVV10 without spin, by our plane-wave PAW DFT code. That relaxed each cell's atoms again at its volume, to 0.003 eV/Å, and found its force constants by perturbation theory, at 300 eV and Γ. They were interpolated to 4×4×4 wavevectors, with the long-ranged forces of the Born charges. Those forces are left out in cell 2, and the levels there are smeared by 0.05 eV. A mode's diffusivity sums its couplings to the others by the heat flux, and we gave that sum's delta function a Gaussian's standard deviation of 0.37 to 0.38 meV, which is four spacings of the lower half of the modes. The modes have Bose–Einstein statistics, and the structure is frozen at every temperature. Anharmonicity, the long free paths of sound waves, any electrons' heat and a film's interfaces are left out.", "known_error": "It usually reads low, and it failed its check on changes. For about 35 chalcogenide glasses and films at room temperature, it gave a median of about 0.75 of the measured value, and 0.6 to 1.15 for eight in ten. Most bulk selenides read about 0.7, as did Ge₂Sb₂Te₅, the best-measured film, while one laboratory's films and two Te-rich glasses mostly read high. It followed the changes among bulk Ge–Ga–Se glasses, but among like tellurides it did worse than assuming none. Other temperatures are unchecked, and many such glasses soften or crystallise below 600 K.", "numerical_tests": "In tests on about ten chalcogenide cells, another k-point moved the value at 300 K by up to 4%, and the recommended 500 eV by about 1% at most. Leaving out the Born charges' forces lowered it by 2 to 6%. VASP's force constants, with our own sum, gave 7% more in one cell. Twice the atoms moved GeSe₂'s by −1 ± 3%.", "cautions": ["Some of these results are doubtful; see the notes after them."], "at_300_k_w_per_m_k": 0.156, "its_standard_error_over_the_cells": 0.002, "by_cell_at_300_k_w_per_m_k": {"1": 0.16, "2": 0.154, "3": 0.163, "4": 0.148, "5": 0.161, "6": 0.152}, "thermal_diffusivity_at_300_k_mm2_per_s": 0.119, "by_temperature_w_per_m_k": {"100 K": 0.141, "150 K": 0.15, "200 K": 0.153, "250 K": 0.155, "300 K": 0.156, "400 K": 0.157, "500 K": 0.158, "600 K": 0.158}, "notes_on_the_results": {"cautions": ["In cells 2 and 4, some interpolated modes away from Γ are imaginary, and are left out.", "Cell 2: Its response to a field was very uneven, or off by over 10% by the program's estimate, so it was run again without the field."]}}, "minimum_thermal_conductivity": {"method": "Cahill and Pohl's formula, for comparison, with the speeds of sound from Voigt's averages of VASP's r²SCAN+rVV10 elastic constants. For those a learned potential proposed how the ions follow a strain.", "known_error": "It reads high. For about 35 chalcogenides, the value at 300 K was a median 1.3 times the measured one, and 1.1 to 2.1 for eight in ten. Such cells' Young's moduli average about 14% under the measured ones, so the speeds are probably a little low.", "longitudinal_and_transverse_speeds_km_per_s": [2.35, 1.29], "at_300_k_w_per_m_k": 0.28, "at_high_temperature_w_per_m_k": 0.28}, "thermodynamics": {"method": "Our harmonic sums over the same r²SCAN+rVV10 modes of our DFT code, at constant volume.", "known_error": "They weren't checked against measurements. They leave out anharmonicity, expansion, the glass transition and the configurational entropy.", "heat_capacity_j_per_g_k": {"100 K": 0.209, "150 K": 0.246, "200 K": 0.264, "250 K": 0.273, "300 K": 0.279, "400 K": 0.285, "500 K": 0.287, "600 K": 0.289}, "vibrational_entropy_at_300_k_j_per_k_and_mole_of_atoms": 41.9, "zero_point_energy_mev_per_atom": 25.3}, "vibrations": {"method": "Our sums over the same harmonic r²SCAN+rVV10 modes and Allen–Feldman diffusivities of our DFT code, with the cells pooled. A participation ratio is 1 where all atoms share a mode's energy equally.", "known_error": "They weren't checked against measurements. In four cells of various glasses, VASP's wavenumbers agreed within about 5 cm⁻¹ (root mean square). So small a cell describes the lowest band poorly, and overstates a localised mode's participation ratio.", "columns": ["per cent of the modes", "their mean diffusivity in mm²/s", "per cent of the conductivity at 300 K", "their mean participation ratio at Γ", "per cent of the infrared intensity at Γ, by the Born charges of cells 1, 3, 4, 5 and 6"], "by_wavenumber_per_cm": {"0 to 20": [2.3, 0.533, 10.9, 0.41, 0.2], "20 to 40": [8.3, 0.305, 22.3, 0.47, 1.4], "40 to 60": [10.8, 0.215, 20.4, 0.47, 2.7], "60 to 80": [11.7, 0.156, 16.0, 0.46, 4.8], "80 to 100": [10.9, 0.12, 11.4, 0.43, 5.9], "100 to 120": [8.3, 0.078, 5.6, 0.34, 6.0], "120 to 140": [4.5, 0.047, 1.8, 0.21, 4.5], "140 to 160": [3.4, 0.034, 1.0, 0.13, 7.2], "160 to 180": [5.2, 0.046, 2.0, 0.16, 14.6], "180 to 200": [8.7, 0.051, 3.7, 0.23, 13.7], "200 to 220": [8.2, 0.038, 2.5, 0.2, 8.3], "220 to 240": [3.5, 0.016, 0.4, 0.09, 4.2], "240 to 260": [3.4, 0.022, 0.6, 0.09, 8.5], "260 to 280": [3.8, 0.02, 0.6, 0.09, 7.0], "280 to 300": [4.8, 0.017, 0.6, 0.08, 7.9], "300 to 320": [2.0, 0.011, 0.2, 0.05, 3.0], "320 to 340": [0.1, 0.002, 0.0, 0.03, 0.3]}}, "dielectric_response": {"method": "Perturbation theory in r²SCAN+rVV10 by our DFT code, on one shifted k-point, with the ions' part from the harmonic modes at Γ. One soft mode can dominate that part in a cell, so these are medians over cells 1, 3, 4, 5 and 6.", "known_error": "These weren't checked against measurements, and defect levels in a quenched cell's gap can inflate them. In 99 chalcogenide cells the electronic constant was a median 6% above that of a method in VASP, and the static one 9%. In cell 3, the program warned that the k-points may be too few for this response.", "electronic_dielectric_constant": 8.65, "static_dielectric_constant": 17.0, "mean_born_charges_e": {"Ge": 2.37, "Sb": 2.75, "Se": -1.69}}, "run_times": ["r²SCAN+rVV10 relaxation, perturbation theory with a field and Allen–Feldman sums in our DFT code, 6 runs (100 atoms): 1,020 to 1,225 s each on 16 vCPUs (AMD EPYC).", "r²SCAN+rVV10 relaxation, perturbation theory and Allen–Feldman sums in our DFT code (100 atoms): 908 s on 16 vCPUs (AMD EPYC)."]}